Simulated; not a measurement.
{"material": "amorphous Hf₅₃Ti₁₉Ta₁₈Zr₁₀ oxide", "family": "amorphous high-κ oxides", "design": {"base": "Hf", "second": "Zr", "second_percent": 10, "third": "Ti", "third_percent": 19, "fourth": "Ta", "fourth_percent": 18, "nitrogen": 0}, "nominal_atomic_percent": {"Hf": 17.15, "O": 67.64, "Ta": 5.83, "Ti": 6.15, "Zr": 3.24}, "method": "One cell of this glass, which learned potentials quenched from the melt and DFT then relaxed. One cell's values scatter about the glass's. Springs kept the hot anions from pairing. So fast a quench leaves more disorder than a real glass has, and the composition may really crystallise or unmix. VASP then calculated the cells in r²SCAN+rVV10 at one k-point, without spin. A cell counts as relaxed if no force is over 0.15 eV/Å. A learned potential proposes how the ions follow a strain or a field, and directions in which it slides are pinned. That can leave one cell's modulus a fifth too high. The moduli are Voigt's averages, an upper bound. Neighbours are counted within 1.32 times the cation's usual distance to its three nearest anions, and their means are over the cations. The mean bond length averages each kind of bond's median. The formation energy is from the elements' crystals and molecules, whose runs had their own cutoff and k-meshes, with no correction. The electrons' responses are plain r²SCAN's. The spectrum is of independent electrons on a finer mesh, with the empty bands raised by HSE06's shift. Tauc's line is fitted where α is 30,000 to 200,000 per cm, and no gap is given where it ends well below the cells' lowest transitions. The index is at 633 nm, from ε∞ in a finite field, with that spectrum's dispersion.", "check_against_measurements": {"summary": "Against measurements on dense films and bulk glasses of oxides and oxynitrides, this method's mean error, and its root-mean-square error in a change, were: density 1% low and 5% (45 cases); Young's modulus 18% low and 21% (29 cases); index 1% high and 3% (34 cases); dielectric constant κ 3% low and 37% (76 cases); Tauc gap 13% low and 23% (31 cases, and 1 with no value). Over amorphous materials of all sorts, they were 1% high and 2% for 50 bond lengths, and 1% high and 13% for 53 coordination numbers. No formation energy or thermal conductivity was compared.", "properties": {"density": {"bar": "met", "least_change_taken_as_resolved": "12%"}, "Young's modulus": {"bar": "missed, with an error in a change of 21% (23% among films), against a bar of 11% and 64% for predicting no change", "least_change_taken_as_resolved": "26%"}, "refractive index": {"bar": "missed, with an error in a change of 4.1% among films, against a bar of 3.5% and 19% for predicting no change", "least_change_taken_as_resolved": "7%"}, "dielectric constant κ": {"bar": "missed, with an error in a change of 37% (45% among films), against a bar of 15% and 90% for predicting no change", "least_change_taken_as_resolved": "57%"}, "Tauc gap": {"bar": "missed, with an error in a change of 23%, against a bar of 9% and 39% for predicting no change", "least_change_taken_as_resolved": "26%"}, "mean bond length": {"bar": "missed, with an error in a change of 2.7% among films, against a bar of 2% and 22% for predicting no change", "least_change_taken_as_resolved": "4%"}, "mean coordination number": {"bar": "missed, with an error in a change of 13% (15% among films), against a bar of 10% and 69% for predicting no change", "least_change_taken_as_resolved": "17%"}}}, "atoms_in_the_cell": {"Hf": 17, "O": 67, "Ta": 6, "Ti": 6, "Zr": 3}, "density_g_per_cm3": 7.455, "youngs_modulus_gpa": 124.648, "mean_coordination": 6.0, "mean_bond_length_angstrom": 2.05, "formation_energy_ev_per_atom": -3.489, "static_dielectric_constant": 17.89, "refractive_index": 2.11, "tauc_gap_ev": 4.49, "bulk_modulus_gpa": 114.985, "shear_modulus_gpa": 47.239, "electronic_dielectric_constant": 4.294, "hse06_gap_between_levels_at_gamma_ev": 4.254, "failures": [], "structure_from_the_learned_potential": {"cubic_cell_side_angstrom": 10.921, "positions_angstrom": {"Hf": [[9.35, 0.413, 9.184], [8.033, 8.154, 0.502], [4.545, 6.655, 9.419], [2.563, 2.518, 1.974], [4.331, 3.614, 6.956], [9.977, 8.657, 6.844], [1.8, 6.014, 3.949], [10.07, 5.501, 1.107], [4.345, 10.792, 6.625], [10.198, 2.333, 0.932], [8.344, 3.398, 3.911], [0.896, 8.492, 9.942], [7.0, 8.767, 8.386], [4.581, 6.804, 5.994], [9.667, 5.902, 8.95], [0.052, 8.374, 2.161], [3.391, 9.927, 0.562]], "O": [[10.82, 1.432, 7.841], [5.621, 5.165, 10.137], [9.093, 1.56, 2.944], [0.604, 6.271, 2.3], [3.897, 3.339, 0.797], [8.054, 1.483, 7.897], [1.943, 2.576, 9.344], [10.83, 9.892, 8.798], [2.952, 0.728, 1.272], [6.35, 3.935, 6.697], [4.564, 2.857, 8.741], [9.202, 8.028, 5.155], [0.537, 4.877, 5.056], [8.709, 6.296, 10.715], [9.319, 3.555, 5.875], [8.58, 7.483, 8.064], [6.175, 10.331, 7.22], [0.168, 7.292, 7.97], [2.715, 0.423, 7.575], [4.08, 7.712, 0.281], [8.421, 4.481, 8.388], [0.437, 2.032, 5.114], [4.33, 10.644, 4.615], [2.36, 6.482, 5.975], [1.614, 8.728, 0.939], [8.635, 10.013, 7.477], [7.059, 10.477, 4.519], [9.396, 3.924, 2.163], [6.378, 3.271, 3.52], [1.36, 8.145, 3.763], [0.072, 1.038, 10.429], [2.616, 7.821, 8.789], [10.086, 3.987, 10.513], [8.633, 1.323, 0.016], [1.731, 10.689, 4.055], [3.529, 8.779, 6.061], [4.52, 4.867, 5.111], [9.459, 0.071, 5.144], [4.024, 2.332, 3.427], [6.593, 0.819, 2.34], [5.359, 7.744, 7.786], [0.284, 4.492, 8.12], [10.189, 10.06, 2.947], [5.231, 5.436, 2.287], [2.727, 4.478, 3.086], [2.879, 5.234, 9.838], [8.025, 9.97, 1.555], [2.178, 10.211, 9.883], [6.742, 7.8, 2.15], [5.298, 10.397, 0.036], [2.339, 3.355, 6.585], [4.863, 1.732, 6.074], [3.67, 7.184, 3.894], [6.519, 7.811, 10.091], [6.247, 2.137, 10.819], [10.103, 8.572, 0.195], [1.156, 3.628, 0.83], [6.204, 7.357, 5.036], [0.928, 9.084, 6.309], [7.474, 1.921, 5.332], [4.295, 5.546, 7.611], [7.805, 10.047, 9.932], [0.4, 6.186, 10.335], [9.186, 7.238, 2.178], [8.155, 5.312, 4.162], [3.871, 9.255, 2.5], [0.629, 1.693, 2.404]], "Ta": [[1.384, 0.845, 8.857], [1.32, 4.314, 9.909], [0.538, 3.529, 6.307], [2.948, 9.238, 4.163], [7.94, 3.228, 7.146], [6.831, 0.47, 0.47]], "Ti": [[5.046, 3.473, 10.362], [0.166, 0.703, 3.921], [1.879, 7.783, 7.106], [8.392, 10.8, 3.168], [7.918, 0.22, 6.074], [4.639, 4.211, 3.43]], "Zr": [[4.825, 7.341, 2.085], [7.853, 7.18, 3.972], [5.655, 1.347, 4.123]]}}, "structure_relaxed_by_dft": {"cubic_cell_side_angstrom": 10.862, "positions_angstrom": {"Hf": [[9.281, 0.431, 9.131], [7.989, 8.123, 0.466], [4.553, 6.639, 9.375], [2.521, 2.492, 2.004], [4.314, 3.578, 6.927], [9.956, 8.651, 6.797], [1.758, 5.958, 3.943], [9.999, 5.466, 1.102], [4.317, 10.708, 6.606], [10.127, 2.319, 0.922], [8.297, 3.381, 3.889], [0.893, 8.46, 9.872], [6.977, 8.714, 8.315], [4.567, 6.743, 5.95], [9.625, 5.876, 8.894], [0.069, 8.318, 2.141], [3.381, 9.868, 0.548]], "O": [[10.756, 1.549, 7.769], [5.626, 5.148, 10.109], [9.031, 1.533, 2.955], [0.595, 6.221, 2.28], [3.901, 3.359, 0.898], [7.973, 1.473, 7.887], [1.953, 2.555, 9.33], [10.803, 9.896, 8.679], [2.961, 0.731, 1.263], [6.318, 3.969, 6.617], [4.543, 2.826, 8.71], [9.174, 7.992, 5.122], [0.502, 4.838, 5.051], [8.655, 6.27, 10.637], [9.262, 3.525, 5.836], [8.551, 7.445, 7.989], [6.161, 10.275, 7.169], [0.191, 7.296, 7.957], [2.664, 0.411, 7.495], [4.072, 7.674, 0.299], [8.381, 4.458, 8.34], [0.448, 2.017, 5.066], [4.313, 10.558, 4.604], [2.345, 6.418, 5.96], [1.624, 8.661, 0.921], [8.586, 9.964, 7.456], [7.044, 10.373, 4.496], [9.319, 3.881, 2.136], [6.336, 3.229, 3.491], [1.321, 8.08, 3.753], [0.051, 1.028, 10.363], [2.643, 7.784, 8.764], [10.039, 3.982, 10.44], [8.558, 1.34, 0.005], [1.714, 10.623, 4.013], [3.527, 8.711, 6.056], [4.487, 4.821, 5.066], [9.447, 0.055, 5.179], [3.963, 2.29, 3.456], [6.503, 0.774, 2.323], [5.355, 7.689, 7.704], [0.31, 4.492, 8.096], [10.109, 9.974, 2.946], [5.233, 5.419, 2.284], [2.684, 4.434, 3.091], [2.92, 5.195, 9.833], [7.996, 9.938, 1.508], [2.157, 10.174, 9.828], [6.718, 7.793, 2.112], [5.257, 10.343, 10.795], [2.328, 3.322, 6.554], [4.841, 1.703, 6.065], [3.623, 7.145, 3.907], [6.46, 7.775, 10.014], [6.193, 2.159, 10.779], [10.052, 8.548, 0.156], [1.131, 3.612, 0.851], [6.144, 7.33, 4.923], [0.966, 9.027, 6.233], [7.425, 1.896, 5.32], [4.264, 5.506, 7.579], [7.772, 9.986, 9.874], [0.414, 6.168, 10.29], [9.146, 7.214, 2.136], [8.123, 5.296, 4.115], [3.836, 9.215, 2.49], [0.6, 1.65, 2.369]], "Ta": [[1.364, 0.852, 8.792], [1.332, 4.305, 9.881], [0.517, 3.468, 6.314], [2.918, 9.162, 4.16], [7.876, 3.209, 7.103], [6.771, 0.476, 0.45]], "Ti": [[4.985, 3.488, 10.334], [0.141, 0.677, 3.909], [1.902, 7.734, 7.075], [8.331, 10.716, 3.137], [7.866, 0.202, 6.056], [4.612, 4.173, 3.382]], "Zr": [[4.807, 7.316, 2.105], [7.827, 7.166, 3.921], [5.594, 1.323, 4.109]]}}, "run_times": ["melt and quench on the learned potential PET-MAD-S 1.6 (with VASP's single points, to correct its pressure), 6 runs (99 to 102 atoms): 5,203 to 6,144 s each on 4 vCPUs (AMD EPYC).", "r²SCAN+rVV10 relaxation in VASP, 6 runs (99 to 102 atoms): 461 to 2,030 s each on 16 vCPUs (AMD EPYC, Intel Xeon).", "r²SCAN response to a field in VASP, 4 runs (99 to 102 atoms): 1,815 to 2,434 s each on 16 vCPUs (AMD EPYC, Intel Xeon).", "r²SCAN+rVV10 force constants in VASP, 4 runs (99 to 102 atoms): 952 to 1,127 s each on 16 vCPUs (AMD EPYC).", "r²SCAN+rVV10 elastic constants in VASP, 6 runs (99 to 102 atoms): 940 to 3,419 s each on 16 vCPUs (AMD EPYC, Intel Xeon).", "HSE06 levels in VASP, 4 runs (99 to 102 atoms): 193 to 335 s each on 16 vCPUs (AMD EPYC, Intel Xeon).", "r²SCAN optical spectrum in VASP, 4 runs (99 to 102 atoms): 650 to 1,174 s each on 16 vCPUs (AMD EPYC, Intel Xeon)."]}